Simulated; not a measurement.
{"formula": "Mg4Ni3Sn8", "space_group": "P-4m2", "property": "plasma frequency and Fermi velocity", "method": {"name": "r²SCAN", "program": "The DFT code and BoltzTraP2 26.3.1", "known_error": "In our tests on 28 metals, its plasma frequencies missed the measured ones by 13% in the median and were mostly too high, most of all in the magnets Fe and FeSn, at 1.7 and 2.6 times the measured."}, "notes": ["BoltzTraP2 interpolated the bands from 432 irreducible k-points. The sums over the Fermi surface are at 300 K, without spin–orbit coupling. The plasma frequency is Drude's, unscreened. All electrons are taken to have one mean free path λ, which isn't calculated. Correlations that make electrons heavier are left out.", "The remaining notes are on the crystal's structure and ground state.", "r²SCAN puts grey tin, the reference for Sn, about 0.1 eV per atom too far below white tin, the metal (against the real difference in Mehl et al., arXiv:2010.07168). So a metal's formation energy can be about 0.1 eV too high for each Sn atom, as our fit to measured intermetallics also finds, with a wide scatter. That changes its energy above the hull only where elemental Sn is a competing phase."], "structure": {"cell": {"a": 4.27, "c": 17.716}, "sites": [["Mg", "2g", 0, 0.5, 0.0959], ["Mg", "2g", 0, 0.5, 0.5912], ["Ni", "1a", 0, 0, 0], ["Ni", "1b", 0.5, 0.5, 0], ["Ni", "1c", 0.5, 0.5, 0.5], ["Sn", "2e", 0, 0, 0.2855], ["Sn", "2f", 0.5, 0.5, 0.2275], ["Sn", "2g", 0, 0.5, 0.4217], ["Sn", "2g", 0, 0.5, 0.9156]], "relaxed_in": "r²SCAN", "starting_structure": "a calculated one from the Alexandria database"}, "values": {"plasma_frequency_eV": 4.82, "rms_fermi_velocity_1e5_m_per_s": 6.32, "resistivity_times_mean_free_path_1e-16_ohm_m2": 14.0, "lowest_plasma_frequency_eV": 3.52, "highest_plasma_frequency_eV": 5.35, "resistivity_times_mean_free_path_along_best_axis_1e-16_ohm_m2": 11.3, "resistivity_times_mean_free_path_along_worst_axis_1e-16_ohm_m2": 26.3}, "ground_state": {"method": "r²SCAN", "program": "dft", "energy_above_hull_meV_per_atom": 103, "magnetic_order": "none"}, "notes_on_the_results": {"notes": ["The plasma frequency is 5.35 eV in the ab plane and 3.52 along c, with a root mean square of 4.82. On their own k-mesh, these sums have 0.48 states per eV and atom at the Fermi level.", "The resistivity times λ is 11.3 × 10⁻¹⁶ Ω m² in the ab plane and 26.3 along c, with a harmonic mean of 14.0."]}, "run_times": {"this_property": ["r²SCAN single point with band energies, 7 runs (15 atoms, 243 k-points): from 17 s (bands at 40 k-points) to 50 s (bands at 432 k-points) on 16 vCPUs, summing to 3.9 min.", "BoltzTraP2, band interpolation and Boltzmann transport, 4 runs (15 atoms, 11 bands): from 6 s (40 irreducible k-points) to 13 s (432 irreducible k-points) on 4 vCPUs (AMD EPYC), summing to 35 s.", "Together these used 64 vCPU-minutes."]}}